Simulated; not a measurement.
{"step": "Ir(CH2CHCH2)3* + O* → Ir(CH2CHCH2)2(CH2CHCH)* + OH*", "covered_by": "O*, 8 in the cell, or 5.0 a nm²", "face": "Ir(111)", "about": "Part of a network of reactions for the thermal atomic layer deposition of Ir on itself. The slab was cut from the crystal at rev-vdW-DF2's lattice (a = 3.859 Å), and is 11.1 Å thick, with its lowest 67% of atoms held. In rev-vdW-DF2's tests of this slab with Cl, CO and an adatom, a finer k-mesh than the energies' moved an energy of adsorption by up to 0.02 eV (1.0%), a wider cell (where the site was the same) by 0.05 eV (2.3%), and more held layers by 0.06 eV (2.9%), where the percentages are of those energies' mean size.", "method": "Plane-wave PAW DFT in our DFT code. rev-vdW-DF2 made the structures and vibrations, from starts that learned potentials proposed, and r²SCAN+rVV10, optB88-vdW and RPBE are single points on those structures. optB88-vdW is close kin to rev-vdW-DF2, so their agreement shows little. RPBE has no dispersion, so it binds large fragments too weakly, to the slab and to each other. A star marks what is adsorbed. Energies are electronic, with no zero-point energy unless they say so. PET-MAD ran with D3 dispersion. The slab is Ir150, with its lowest 100 atoms held, in a cell of 1.61 nm² by 32.5 Å, with a dipole correction. Its k-mesh is 2×2 shifted for structures and 3×3 shifted for energies, which are extrapolated from a Gaussian smearing of 0.2 eV. Each energy had a search for lower electronic states. rev-vdW-DF2's also tested for a magnet, and the other methods have spin only where it found one. In a bond or a structure the slab's atoms are marked (s) and the layer's (l), and z is from the slab's highest atom under the layer alone. Atoms count as bonded within 1.22 times the sum of their covalent radii plus 0.1 Å, and hollows of different stacking aren't told apart. Wavenumbers are with the slab held still, so by the reduced mass the stretch of a bond to one of its atoms is too low, by up to about half where that atom is much the lighter. The layer is held still too, so the stretch of a heavy atom's bond to one of its light atoms can be several times too low. The layer's copies are spectators, and whatever the equation names is added to them. Every structure has that same count, which stay whole on the slab but are arranged anew, and its energy is taken against the layer alone, as its own search arranged it, which needn't be the lowest way. What is added can squeeze the spectators into the rest of a small cell, which can cost more than on a wide face at this coverage. Only a metal atom that is added, bare or in a complex, may bond to spectators, and not if one of its ligands is their like. Any other bond to one counts as another species, and so as another step. Whether such a layer would form, or last at a process's temperature, isn't tested here. Each reactant and product is at its lowest found, in a cell of its own with the whole layer. But Ir(CH2CHCH2)3* was sought by landing the free molecule, so a lower form may lie behind a barrier. A path may pass through such a form, and the values still count from the given one.", "the_layer_alone_in_rev-vdW-DF2": {"copies_by_their_bonds": {"O to 3 Ir": 8}}, "search": "The learned potential PET-MAD began 18 scans and 40 guesses with the bonds half made, tried tops in 64 further arrangements of the spectators, and refined the lowest. DFT tried 3 of its lowest paths, and a lower one may exist. Moves between sites, of the spectators too, are taken to be faster than the step.", "known_errors": ["Against 15 barriers of small molecules on Ru, Rh, Ir and NiAl, derived from measurements (three are those of functionals that match molecular beams, one of them RPBE), the mean absolute error was 0.41 eV (46% of the mean size) in rev-vdW-DF2, 0.50 (55%) in r²SCAN+rVV10, 0.35 (39%) in optB88-vdW and 0.16 (18%) in RPBE. On average rev-vdW-DF2 put the 7 from the gas 0.56 eV (77%) too low, the 5 splittings on the surface 0.29 eV (31%) too low and the 3 recombinations 0.28 eV (22%) too high. In rev-vdW-DF2, 29 differences between them of over 0.2 eV (0.87 on average) were 58% off, and 86% had the right sign. So rev-vdW-DF2 missed our pass mark (0.2 eV and 25%, with differences under 50% off and 85% right in sign). RPBE met it. Trends between faces are barely tested. No measured case had a halogen, a precursor or a large ligand, or was on Mo or a silicide.", "In all 26 whole reactions that were checked against tabulated enthalpies (of metal halides, carbonyls and RuO₄), all four methods put the way from the gaseous precursor to the film too far uphill, by a mean 1.6 to 1.9 eV a molecule (47% to 57% of the mean size). Their spread doesn't show this error, and how it's shared among the steps is unknown.", "That check is of clean faces. Among spectators only two values were checked, water's binding among O on Ru and CO's barrier to burning among O on Rh (with 0.44 of a layer, against the measured 0.5), and the mean absolute error was 0.18 eV (20% of the mean size) in rev-vdW-DF2, 0.33 (37%) in r²SCAN+rVV10, 0.18 (21%) in optB88-vdW and 0.27 (30%) in RPBE. These are too few for a pass.", "A lower arrangement may exist. A fragment that is no step's reactant has seldom had such a start.", "Of 161 random states and tops on covered faces, a search twice as long from another seed found one lower by over 0.1 eV for 29 (18%), by 1.12 eV at most, and only a higher one for 25. It found one for 1 of the 2 that had none.", "In 14 random cases with no spin in the narrower cells, VASP's r²SCAN+rVV10 gave the saddles' heights over their two ends within 0.008 eV of this program's on average (1.0% of their mean size), and 0.04 eV at worst."], "outcome": "The top is a saddle that was converged on DFT's forces, with a negative curvature along its mode. DFT relaxations from its two sides gave the structures before and after it. Those could stop at 0.05 eV/Å, so either may be a shelf and no true minimum.", "top_above_the_reactants_eV": {"covered": {"rev-vdW-DF2": 1.19, "r²SCAN+rVV10": 1.33, "optB88-vdW": 1.2, "RPBE": 1.32, "range": "0.14 eV, 11% of their mean size (0.14 eV without RPBE)"}, "clean": {"rev-vdW-DF2": 0.97, "r²SCAN+rVV10": 0.95, "optB88-vdW": 1.04, "RPBE": 1.13}}, "rise_of_the_top_from_the_clean_face_eV": {"rev-vdW-DF2": 0.63, "r²SCAN+rVV10": 0.67, "optB88-vdW": 0.57, "RPBE": 0.79, "range": "0.22 eV, 33% of their mean size (0.10 eV without RPBE)", "signs": "agree"}, "rates": {"about": "By transition-state theory, at kT/h over the highest in free energy of the top and the two sides, with no tunnelling, diffusion or count of equivalent paths. Where two fragments meet, a constant is per site, and is to be multiplied by both coverages. The adsorbate's atoms vibrate harmonically on a rigid slab, with imaginary modes and those under 50 cm⁻¹ raised to that, which understates the entropy of what is loosely bound. They leave out the layer's own vibrations and the entropy of its arrangements. The products apart have no energy here, so no rise to them is counted.", "°C": [200, 300, 400], "forward": {"rev-vdW-DF2_zero_point_change_to_the_top_eV": -0.11, "rev-vdW-DF2_prefactor_over_the_top_at_300_°C_per_s": "5.6e+12", "log10_rate_constant_per_s": {"rev-vdW-DF2": [1.2, 3.3, 4.7], "r²SCAN+rVV10": [-0.2, 2.1, 3.7], "optB88-vdW": [1.1, 3.2, 4.7], "RPBE": [-0.1, 2.2, 3.8], "range": [1.4, 1.2, 1.0], "range_without_RPBE": [1.4, 1.2, 1.0]}}}, "in_rev-vdW-DF2": {"apart": {"Ir(CH2CHCH2)3*": "C to 1 Ir (×2); H to 1 Ir", "O*": "O to 3 Ir"}, "along_the_path": {"before": {"eV_against_the_top_on_the_structures_mesh": -0.38, "parting_C23–H25_Å": 1.13, "forming_H25–O26_Å": 2.5, "bonded": "C to 1 Ir (×2); O to 3 Ir"}, "top": {"eV_against_the_top_on_the_structures_mesh": 0.0, "parting_C23–H25_Å": 1.3, "forming_H25–O26_Å": 1.45, "bonded": "C to 1 Ir (×2); O to 2 Ir"}, "after": {"eV_against_the_top_on_the_structures_mesh": -0.67, "parting_C23–H25_Å": 2.04, "forming_H25–O26_Å": 1.0, "bonded": "C to 1 Ir (×2); O to 2 Ir"}}, "at_the_top": {"bonds_to_the_slab_Å": {"C18–Ir(s)": [2.17], "C23–Ir(s)": [2.15], "O26–Ir(s)": [2.06, 2.08]}, "own_bonds_Å": {"Ir1–C2": 2.13, "Ir1–C5": 2.12, "C2–C5": 1.44, "Ir1–C7": 2.19, "C5–C7": 1.42, "Ir1–C10": 2.17, "Ir1–C13": 2.16, "C10–C13": 1.43, "Ir1–C15": 2.25, "C13–C15": 1.41, "Ir1–C21": 2.31, "C18–C21": 1.48, "Ir1–C23": 2.26, "C21–C23": 1.45, "C23–H25": 1.3}, "bader_charge_e": -0.31, "bader_charges_e": {"Ir1": 0.61, "C2": -0.07, "C5": -0.05, "C7": -0.11, "C10": -0.11, "C13": -0.06, "C15": -0.11, "C18": -0.1, "C21": -0.07, "C23": -0.34, "O26": -0.83}, "work_function_eV": {"the_layer_alone": 6.11, "with_it": 4.5}, "wavenumbers_cm-1": "906i 30 35 60 73 87 104 142 168 184 204 213 275 275 295 324 354 381 389 404 414 422 431 484 530 543 553 591 693 750 777 785 795 814 889 902 904 905 929 941 949 963 972 973 1003 1011 1014 1049 1080 1163 1182 1194 1204 1207 1210 1347 1361 1368 1376 1409 1442 1454 1461 1473 2949 2971 2976 2991 3012 3023 3026 3035 3052 3076 3083 3098 3106 3111", "to_the_nearest_spectators_Å": ["H20–O(l) 2.61", "H14–O(l) 2.88", "H16–O(l) 2.93"], "structure_Å": "Ir1 0.00 0.00 3.94; C2 -1.08 0.43 5.73; H3 -1.91 1.10 5.48; H4 -1.36 -0.41 6.37; C5 0.26 0.96 5.81; H6 1.00 0.50 6.48; C7 0.62 1.91 4.82; H8 -0.09 2.68 4.52; H9 1.68 2.17 4.71; C10 0.80 -1.77 4.91; H11 1.88 -1.79 5.06; H12 0.20 -2.01 5.79; C13 0.29 -2.12 3.61; H14 0.97 -2.33 2.78; C15 -1.07 -1.89 3.36; H16 -1.43 -2.01 2.33; H17 -1.83 -2.01 4.13; C18 -2.67 0.66 2.12; H19 -2.78 -0.42 2.29; H20 -3.56 1.17 2.54; C21 -1.42 1.26 2.63; H22 -1.59 2.21 3.15; C23 -0.11 1.18 2.02; H24 0.51 2.05 2.25; H25 0.76 0.21 1.95; O26 1.98 -0.44 1.52; Ir(s) -2.80 0.78 -0.04; Ir(s) -0.15 0.86 -0.11; Ir(s) 1.29 -1.55 -0.08; Ir(s) 2.60 0.75 -0.07; O(l) -5.50 2.34 1.25; O(l) 1.33 -4.75 1.25; O(l) -1.52 -4.74 1.25"}}, "notes": ["Some of the clean face's values are from a cell of another width.", "The two faces' tops are bound in unlike ways, so their difference includes a change of path."], "run_times": ["a search for a fragment's layers with the learned potential PET-MAD (179 atoms): 2,130 s on 16 vCPUs (AMD EPYC).", "anneals by molecular dynamics, and relaxations with a learned potential, and not DFT (158 atoms): 141 s on one shared H100.", "relaxations with a learned potential, and not DFT (158 atoms): 1 s on one shared H100.", "rev-vdW-DF2 relaxation of a slab in our DFT code, 4 runs (158 atoms): 162 to 243 s each on 16 vCPUs (AMD EPYC).", "a run of our DFT code that needed more memory, 3 runs (158 to 184 atoms): 204 to 302 s each on 16 vCPUs (AMD EPYC).", "rev-vdW-DF2 single point on a slab in our DFT code, with a search for lower electronic states, 3 runs (158 to 184 atoms): 683 to 1,052 s each on 32 vCPUs (AMD EPYC).", "a search for a fragment's poses with the learned potential PET-MAD (175 atoms): 2,022 s on 16 vCPUs (AMD EPYC).", "a search for a step's saddles with the learned potential PET-MAD, 2 runs (176 to 184 atoms): 3,931 to 5,390 s each on 16 vCPUs (AMD EPYC).", "a search for a fragment's poses among spectators with the learned potential PET-MAD (183 atoms): 793 s on 16 vCPUs (Intel Xeon).", "rev-vdW-DF2 search for a saddle and its ends in our DFT code, with the learned potential PET-MAD choosing the steps (184 atoms): 4,313 s on 16 vCPUs (Intel Xeon).", "r²SCAN+rVV10 single point on a slab in our DFT code, with a search for lower electronic states, 2 runs (158 to 184 atoms): 733 to 3,740 s each on 16 vCPUs (AMD EPYC, Intel Xeon).", "optB88-vdW single point on a slab in our DFT code, with a search for lower electronic states, 2 runs (158 to 184 atoms): 217 to 958 s each on 16 vCPUs (AMD EPYC, Intel Xeon).", "RPBE single point on a slab in our DFT code, with a search for lower electronic states, 2 runs (158 to 184 atoms): 166 to 216 s each on 16 vCPUs (AMD EPYC).", "rev-vdW-DF2 single point on a slab in our DFT code, with a search for lower electronic states (158 atoms): 92 s on 16 vCPUs (AMD EPYC).", "rev-vdW-DF2 force constants of an adsorbate by finite differences in our DFT code, 5 runs (184 atoms): 2,082 to 4,279 s each on 16 vCPUs (AMD EPYC, Intel Xeon)."]}